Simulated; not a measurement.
{"formula": "Cs2USBr5", "space_group": "I4mm", "property": "effective masses", "method": {"name": "r²SCAN+U without spin–orbit coupling or phonons, as the bare bands' conductivity masses, averaged over each edge's carriers at 300 K", "program": "The DFT code and BoltzTraP2 26.3.1"}, "notes": ["A carrier's mass is the harmonic mean over directions.", "The distance to the next band is the least at one k-point, among the states within 0.1 eV of the edge.", "Spin–orbit coupling splits a degenerate valence top, and can make the holes' density-of-states mass lighter.", "The moments are held in their order, which a real crystal may have lost at 300 K. Another order, even of nearly the same energy, can halve or double a heavy mass.", "Values are capped at 50 mₑ. A heavier mass is only rough, and the interpolation's noise can make it far too light.", "These masses can depend strongly on the U, and with the same U two codes differed by a quarter in one of our tests. Real carriers in such a crystal may hop as small polarons, which are left out.", "In reality an actinide's 5f bands are much changed by spin–orbit coupling and by correlation, which are left out, so the figures for any edge that is made of them are only a rough guide.", "The remaining notes are on the crystal's structure and ground state.", "The ground state's moments on uranium are the spins alone, without the orbital moments that spin–orbit coupling brings. The real moments on uranium, and their order, may be quite different, or they may vanish.", "In our tests on UO₂, CeO₂ and CeF₃, the gap in r²SCAN+U was about 1 to 3 eV too narrow (against the measured gaps in Chen and Kaltsoyannis, J. Phys. Chem. C 126, 11426, 2022; Lukens et al., Chemical Science, 2023; and Itoh et al., Journal of Luminescence, 2009).", "With spin–orbit coupling a gap in r²SCAN+U is usually too narrow, so it needn't be nearer the real one than the gap without.", "r²SCAN+U can choose the wrong magnetic order, or give one to a crystal that really has none."], "caution": "Some of these results are doubtful; see the notes after them.", "values": {"electron_mass_mₑ": 6.1, "electron_masses_by_direction_mₑ": {"in the ab plane": 4.1, "along c": "over 50"}, "electron_density_of_states_mass_mₑ": 10, "effective_density_of_conduction_states_at_300_K_per_cm3": 8.4e+20, "distance_to_the_next_conduction_band_of_its_spin_eV": 0.0, "hole_mass_mₑ": 4.0, "hole_masses_by_direction_mₑ": {"in the ab plane": 7.9, "along c": 2.0}, "hole_density_of_states_mass_mₑ": 6.6, "effective_density_of_valence_states_at_300_K_per_cm3": 4.3e+20, "distance_to_the_next_valence_band_of_its_spin_eV": 0.0}, "structure": {"cell": {"a": 7.82, "c": 11.105}, "sites": [["Cs", "4b", 0, 0.5, 0], ["U", "2a", 0, 0, 0.2391], ["S", "2a", 0, 0, 0.0244], ["Br", "2a", 0, 0, 0.4885], ["Br", "8c", 0.2499, 0.2499, 0.2504]], "relaxed_in": "r²SCAN+U (U = 1 eV on uranium)", "starting_structure": "a calculated one from the Alexandria database"}, "ground_state": {"method": "r²SCAN+U", "program": "dft", "energy_above_hull_meV_per_atom": 65, "magnetic_order": "antiferromagnetic"}, "notes_on_the_results": {"notes": ["Electrons: 4.08 mₑ in the ab plane and 1200 along c, with a harmonic mean of 6.11. Their density-of-states mass, with all bands and valleys, is 10.4 mₑ. At the edge's own wavevector, the next band of its spin lies 0.19 eV higher. Among the states within 0.1 eV of the edge, that vertical distance falls to zero.", "Two bands of one spin meet at the valence top, to within 5 meV.", "The magnetic cell is twice as large as the crystal's primitive cell. That folds the bands, so the next band can be the same one, brought from another wavevector.", "The remaining notes are on the crystal's structure and ground state.", "The spins lie 7.8 Å or more apart and hardly couple, so they would be paramagnetic at all but the lowest temperatures."], "on_the_method": {"known_error": "We have no test on magnets or on bands as narrow as its electrons' and holes', whose masses depend strongly on the functional and the U, and whose real carriers often hop as small polarons."}}, "run_times": {"this_property": ["r²SCAN+U single point with band energies, 5 runs (18 atoms, 64 k-points, spin-polarised): from 70 s (bands at 18 k-points) to 6.7 min (bands at 320 k-points) on 16 vCPUs (Intel Xeon), summing to 19 min.", "BoltzTraP2, band interpolation and Boltzmann transport (18 atoms, 20 bands, 233 irreducible k-points): 4 s on 4 vCPUs (Intel Xeon).", "Together these used 5.1 vCPU-hours."]}}